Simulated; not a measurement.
{"formula": "Ag2ZnIn", "space_group": "P4/mmm", "property": "electric field gradients and quadrupole couplings", "method": {"name": "r²SCAN", "program": "dft", "known_error": "In our tests on 74 crystals, 83 quadrupole couplings of various elements lay typically 10% from the measured ones, and within 25% four times in five, though small ones can be far off."}, "notes": ["The gradients are for atoms at rest. Vzz is the tensor's principal value of largest size. A coupling is the size of eQVzz/h, for the isotope's tabulated quadrupole moment Q (Stone, IAEA, INDC(NDS)-0833, 2021).", "Spin–orbit coupling is left out, which can move the gradients at and beside In. In our tests it moved some heavy elements' by next to nothing, and Bi's in Bi₂Se₃ by over half."], "caution": "Some of these results are doubtful; see the notes after them.", "values": {"sites": {"Ag": {"Vzz_1e21_V_per_m2": -0.72, "asymmetry": 0.0}, "Zn": {"Vzz_1e21_V_per_m2": 2.52, "asymmetry": 0.0, "isotope": "67Zn", "quadrupole_coupling_size_MHz": 7.42, "highest_NQR_line_MHz": 2.23}, "In": {"Vzz_1e21_V_per_m2": -3.02, "asymmetry": 0.0, "Vzz_axis": "along c", "isotope": "115In", "quadrupole_coupling_size_MHz": 56.4, "highest_NQR_line_MHz": 9.41}}}, "structure": {"cell": {"a": 3.241, "c": 6.79}, "sites": [["Ag", "2g", 0, 0, 0.2164], ["Zn", "1c", 0.5, 0.5, 0], ["In", "1d", 0.5, 0.5, 0.5]], "relaxed_in": "r²SCAN", "starting_structure": "a calculated one from the Alexandria database"}, "ground_state": {"method": "r²SCAN", "program": "dft", "energy_above_hull_meV_per_atom": 53, "magnetic_order": "none"}, "notes_on_the_results": {"notes": ["By Löwdin's projections, In's p orbital along the axis of Vzz holds 1.03 electrons, and the two across it 0.78 each on average. These counts move charge from anions to cations, so they compare only between sites with like neighbours, and to about 0.03 electron. In our tests such counts followed large changes of a gradient, but not always those of about 10%.", "At Ag and Zn, a coarser mesh of k-points may change the gradient by up to a quarter, or by 0.04 × 10²¹ V/m² where it is small."]}, "run_times": {"this_property": ["r²SCAN single point with electric field gradients (4 atoms, 13,750 k-points): 12 s on 16 vCPUs (AMD EPYC).", "r²SCAN single point with electric field gradients (4 atoms, 5,408 k-points): 24 s on 4 vCPUs (AMD EPYC).", "r²SCAN single point (4 atoms, 2,904 k-points): 17 s on 4 vCPUs (AMD EPYC).", "Together these used 5.9 vCPU-minutes."]}}